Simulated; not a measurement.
{"pair": "La–Os", "atomic_numbers": [57, 76], "series": ["Short-range repulsion between La and another atom", "Short-range repulsion between Os and another atom"], "about": "The energy of two neutral atoms as they're pushed together, over that of the separate atoms in the same method. It sets how an ion scatters and slows in plasma etching, sputtering and implantation. Each value is that of the lowest electronic state found with the nuclei at rest. A real collision can be too fast to stay in that state, and can eject electrons, and in a solid the neighbours change the last few eV.", "method": "All-electron calculations in PySCF, spin-unrestricted, with scalar relativity (spin-free X2C), Gaussian nuclei, density fitting and no spin–orbit coupling. The basis is Dyall's uncontracted all-electron triple-zeta one, to which we added even-tempered diffuse functions, and d and f functions in its gaps. It has no counterpoise correction. Of the functionals, r²SCAN is the main one, and only ωB97M-V has a term for dispersion.", "search": "At each distance r²SCAN searched the spins and the numbers of filled σ, π, δ and φ orbitals, in the like double-zeta basis, with real orbitals and the symmetry C2v. It moved one electron at a time, tried the neighbouring distances' configurations and orbitals, and tried opposite spins on the two atoms. The other methods ranked up to twelve of its configurations within 2 eV of its lowest, in that basis. Its own lowest few and each of theirs were then run in the triple-zeta basis, where each method gives its lowest. They all start from r²SCAN's orbitals, so they can miss a state that it puts higher or lacks, as where Hartree–Fock would part the two spins further, or slide into another of the same symmetry. No solution's stability was tested, so one may be a saddle point, and too high. For each free atom, up to eight within 2 eV were run in every method. A d-block atom was also run from every high-spin filling of its s and d orbitals, and of their hybrids. Under about 100 eV, Hartree–Fock then made a like search of its own for the pair, and gives the lower of its two results. MP2 and CCSD(T) weren't run on that search's states.", "correlated_methods": "CCSD(T) is unrestricted MP2 in the triple-zeta basis, plus the difference between CCSD(T) and MP2 in the double-zeta one, without its highest empty orbitals. For the pair it's the lowest over the configurations that are lowest in r²SCAN, ωB97M-V or MP2. A run with an amplitude over 0.6 has broken down, and isn't counted, for the pair or for an atom. CCSD(T) also needs the same Hartree–Fock determinant in both bases. So under 100 eV it isn't given where a jump in the difference between their MP2 correlation energies suggests otherwise, as at about 0.2% of points. MP2 and CCSD(T) correlate the outer 39 of the 133 electrons, and are given only at distances where a gap still lies between those and the rest. In MP2 tests of four heavy pairs that freeze shallow shells, that raised the repulsion by up to 4% at 20 to 110 eV, and by up to 16% at a few eV.", "formulas": "ZBL, Kr–C and Molière aren't calculations of this pair. They're the general screened Coulomb formulas that simulators of sputtering and implantation use, with the last two on Firsov's screening length, as in SDTrimSP's manual (Mutzke et al., report IPP 2019-02).", "numerical_checks": "A sample of 89 pairs was searched again, about twice as widely. Atoms with open d shells are the hardest to search, and there is one such atom in 39 of those pairs, and two in 14. Of the sample's 1845 distances, the second search was over 0.05 eV lower at 5 (at worst by 0.08 eV, for Mg–La at 2.2 Å, or 4% of its energy of 2.11 eV), and the first at 4 (at worst by 0.12 eV, for Br–Zr at 2 Å, or 7.1% of its energy of -1.67 eV). At 24 test geometries of 12 pairs, a much finer grid, exact integrals on the same density, and dropping fewer nearly dependent functions each moved r²SCAN's repulsion by at most 0.004 eV, and at most 0.7%.", "lab_check": "This sort of pair hasn't been checked against measurements, which we have only for pairs of noble gases. Pairs of noble gases missed our check against 26 curves of 14 pairs, which were fitted to the scattering of fast beams between 1954 and 1974, and mostly come from one review (Leonas, Sov. Phys. Usp. 15, 266 (1973)). At the middles of those curves, from 0.4 to 78 eV, r²SCAN's closest approach is off by a mean 5.4% (the mark was 5%, the signed mean is +3.7% and the worst 13%), CCSD(T)'s by 5.4% and the ZBL formula's by 9.7%. In its changes between pairs, of a mean 0.61 Å, r²SCAN is off by 21% (the mark was a third), with the right sign in 219 of the 222 over 0.1 Å.", "doubts": ["CCSD(T) puts the free La atom's configuration that is lowest in r²SCAN 0.4 eV over another. So the two methods' curves end in unlike atoms, and r²SCAN's last few eV are less sure, as are the formulas' errors against them.", "All the methods lack spin–orbit coupling, which is strong in Os. In rough tests of six pairs with W, Pt, Pb or Bi (smeared r²SCAN without spin, in the double-zeta basis), it raised the repulsion by 8 to 48% at 2 to 5 eV, and moved it by up to 5% near 35 eV, and by at most 0.6% over 200 eV. So the last few eV are probably too low, and the free atom's spin needn't be the real one's.", "Some of these results are doubtful; see the notes after them."], "free_atoms_in_r²SCAN": {"La": {"spin": 3, "highest_filled_level_eV": -2.94, "spin_in_other_methods": {"LDA": 1, "PBE0": 1, "ωB97M-V": 1, "MP2": 1, "CCSD(T)": 1}}, "Os": {"spin": 4, "highest_filled_level_eV": -5.02}}, "energies_eV": [{"distance_Å": 0.4, "r²SCAN": 8947.7, "LDA": 8926.6, "PBE0": 8942.9, "ωB97M-V": 8947.2, "Hartree–Fock": 8957.9, "MP2": 8955.9, "CCSD(T)": 8957.1, "ZBL": 10154.8, "Kr–C": 8741.7, "Molière": 10660.2}, {"distance_Å": 0.45, "r²SCAN": 6221.4, "LDA": 6204.5, "PBE0": 6218.8, "ωB97M-V": 6222.6, "Hartree–Fock": 6233.5, "ZBL": 7139.0, "Kr–C": 6061.4, "Molière": 7675.3}, {"distance_Å": 0.5, "r²SCAN": 4476.3, "LDA": 4461.6, "PBE0": 4475.0, "ωB97M-V": 4478.4, "Hartree–Fock": 4491.5, "ZBL": 5134.6, "Kr–C": 4299.2, "Molière": 5608.6}, {"distance_Å": 0.6, "r²SCAN": 2461.3, "LDA": 2448.8, "PBE0": 2461.2, "ωB97M-V": 2464.1, "Hartree–Fock": 2480.7, "ZBL": 2800.1, "Kr–C": 2281.2, "Molière": 3091.1}, {"distance_Å": 0.7, "r²SCAN": 1406.2, "LDA": 1395.7, "PBE0": 1407.1, "ωB97M-V": 1409.2, "Hartree–Fock": 1427.3, "ZBL": 1610.1, "Kr–C": 1276.3, "Molière": 1755.2}, {"distance_Å": 0.8, "r²SCAN": 834.8, "LDA": 826.3, "PBE0": 835.8, "ωB97M-V": 837.3, "Hartree–Fock": 852.3, "MP2": 839.7, "CCSD(T)": 844.5, "ZBL": 963.3, "Kr–C": 741.2, "Molière": 1017.9}, {"distance_Å": 0.9, "r²SCAN": 511.1, "LDA": 503.3, "PBE0": 511.7, "ωB97M-V": 513.0, "Hartree–Fock": 527.0, "MP2": 514.2, "CCSD(T)": 517.9, "ZBL": 595.0, "Kr–C": 442.0, "Molière": 599.8}, {"distance_Å": 1.0, "r²SCAN": 313.4, "LDA": 307.0, "PBE0": 314.1, "ωB97M-V": 315.3, "Hartree–Fock": 328.0, "MP2": 314.5, "CCSD(T)": 318.8, "ZBL": 377.6, "Kr–C": 268.8, "Molière": 357.8}, {"distance_Å": 1.1, "r²SCAN": 191.5, "LDA": 186.2, "PBE0": 192.1, "ωB97M-V": 193.1, "Hartree–Fock": 203.8, "MP2": 192.4, "CCSD(T)": 195.8, "ZBL": 245.4, "Kr–C": 165.8, "Molière": 215.6}, {"distance_Å": 1.2, "r²SCAN": 116.1, "LDA": 111.7, "PBE0": 116.6, "ωB97M-V": 117.4, "Hartree–Fock": 126.5, "MP2": 116.7, "CCSD(T)": 119.6, "ZBL": 163.0, "Kr–C": 103.4, "Molière": 131.0}, {"distance_Å": 1.3, "r²SCAN": 69.17, "LDA": 65.49, "PBE0": 69.7, "ωB97M-V": 70.34, "Hartree–Fock": 78.3, "MP2": 69.52, "CCSD(T)": 72.14, "ZBL": 110.3, "Kr–C": 65.02, "Molière": 80.19}, {"distance_Å": 1.4, "r²SCAN": 39.77, "LDA": 36.54, "PBE0": 40.25, "ωB97M-V": 40.86, "Hartree–Fock": 48.04, "MP2": 39.78, "CCSD(T)": 42.27, "ZBL": 76.03, "Kr–C": 41.19, "Molière": 49.36}, {"distance_Å": 1.5, "r²SCAN": 21.25, "LDA": 18.33, "PBE0": 21.69, "ωB97M-V": 22.29, "Hartree–Fock": 28.94, "MP2": 20.91, "CCSD(T)": 23.35, "ZBL": 53.22, "Kr–C": 26.24, "Molière": 30.54}, {"distance_Å": 1.6, "r²SCAN": 9.639, "LDA": 6.94, "PBE0": 10.07, "ωB97M-V": 10.68, "Hartree–Fock": 16.96, "MP2": 8.953, "CCSD(T)": 11.42, "ZBL": 37.78, "Kr–C": 16.79, "Molière": 18.98}, {"distance_Å": 1.8, "r²SCAN": -1.658, "LDA": -4.095, "PBE0": -1.233, "ωB97M-V": -0.572, "Hartree–Fock": 5.326, "MP2": -3.007, "CCSD(T)": -0.374, "ZBL": 19.74, "Kr–C": 6.964, "Molière": 7.414}, {"distance_Å": 2.0, "r²SCAN": -4.937, "LDA": -7.255, "PBE0": -4.5, "ωB97M-V": -3.778, "Hartree–Fock": 1.38, "MP2": -6.775, "CCSD(T)": -4.034, "ZBL": 10.71, "Kr–C": 2.925, "Molière": 2.932}], "closest_approach": {"about": "The turning point of a head-on collision with that energy in the centre-of-mass frame, by interpolating each method's energies.", "values": [{"energy_eV": 1, "distance_Å": {"r²SCAN": 1.726, "LDA": 1.68, "PBE0": 1.736, "ωB97M-V": 1.751, "MP2": 1.706, "CCSD(T)": 1.76, "ZBL": 2.854, "Kr–C": 2.251, "Molière": 2.235}, "formulas'_errors_in_%_of_r²SCAN's_distance": {"ZBL": 65.3, "Kr–C": 30.4, "Molière": 29.4}, "of_the_methods_but_Hartree–Fock": {"spread_in_%_of_r²SCAN's_distance": 4.6, "against_ZBL": "all stop the atoms closer together"}}, {"energy_eV": 3, "distance_Å": {"r²SCAN": 1.689, "LDA": 1.65, "PBE0": 1.696, "ωB97M-V": 1.707, "Hartree–Fock": 1.889, "MP2": 1.674, "CCSD(T)": 1.716, "ZBL": 2.446, "Kr–C": 1.994, "Molière": 1.995}, "formulas'_errors_in_%_of_r²SCAN's_distance": {"ZBL": 44.8, "Kr–C": 18.1, "Molière": 18.1}, "of_the_methods_but_Hartree–Fock": {"spread_in_%_of_r²SCAN's_distance": 3.9, "against_ZBL": "all stop the atoms closer together"}}, {"energy_eV": 10, "distance_Å": {"r²SCAN": 1.596, "LDA": 1.568, "PBE0": 1.601, "ωB97M-V": 1.608, "Hartree–Fock": 1.694, "MP2": 1.589, "CCSD(T)": 1.616, "ZBL": 2.023, "Kr–C": 1.717, "Molière": 1.736}, "formulas'_errors_in_%_of_r²SCAN's_distance": {"ZBL": 26.8, "Kr–C": 7.6, "Molière": 8.8}, "of_the_methods_but_Hartree–Fock": {"spread_in_%_of_r²SCAN's_distance": 3.0, "against_ZBL": "all stop the atoms closer together"}}, {"energy_eV": 30, "distance_Å": {"r²SCAN": 1.447, "LDA": 1.431, "PBE0": 1.449, "ωB97M-V": 1.453, "Hartree–Fock": 1.493, "MP2": 1.446, "CCSD(T)": 1.459, "ZBL": 1.67, "Kr–C": 1.47, "Molière": 1.504}, "formulas'_errors_in_%_of_r²SCAN's_distance": {"ZBL": 15.4, "Kr–C": 1.6, "Molière": 3.9}, "of_the_methods_but_Hartree–Fock": {"spread_in_%_of_r²SCAN's_distance": 2.0, "against_ZBL": "all stop the atoms closer together"}}, {"energy_eV": 100, "distance_Å": {"r²SCAN": 1.229, "LDA": 1.221, "PBE0": 1.23, "ωB97M-V": 1.232, "Hartree–Fock": 1.249, "MP2": 1.23, "CCSD(T)": 1.236, "ZBL": 1.326, "Kr–C": 1.207, "Molière": 1.255}, "formulas'_errors_in_%_of_r²SCAN's_distance": {"ZBL": 7.9, "Kr–C": -1.8, "Molière": 2.1}, "of_the_methods_but_Hartree–Fock": {"spread_in_%_of_r²SCAN's_distance": 1.2, "against_ZBL": "all stop the atoms closer together"}}, {"energy_eV": 300, "distance_Å": {"r²SCAN": 1.009, "LDA": 1.005, "PBE0": 1.009, "ωB97M-V": 1.01, "Hartree–Fock": 1.019, "MP2": 1.01, "CCSD(T)": 1.013, "ZBL": 1.053, "Kr–C": 0.978, "Molière": 1.035}, "formulas'_errors_in_%_of_r²SCAN's_distance": {"ZBL": 4.3, "Kr–C": -3.1, "Molière": 2.5}, "of_the_methods_but_Hartree–Fock": {"spread_in_%_of_r²SCAN's_distance": 0.8, "against_ZBL": "all stop the atoms closer together"}}, {"energy_eV": 1000, "distance_Å": {"r²SCAN": 0.765, "LDA": 0.763, "PBE0": 0.765, "ωB97M-V": 0.765, "Hartree–Fock": 0.768, "ZBL": 0.792, "Kr–C": 0.744, "Molière": 0.803}, "formulas'_errors_in_%_of_r²SCAN's_distance": {"ZBL": 3.6, "Kr–C": -2.7, "Molière": 5.1}, "of_the_methods_but_Hartree–Fock": {"spread_in_%_of_r²SCAN's_distance": 0.3, "against_ZBL": "all stop the atoms closer together"}}, {"energy_eV": 3000, "distance_Å": {"r²SCAN": 0.566, "LDA": 0.565, "PBE0": 0.566, "ωB97M-V": 0.566, "Hartree–Fock": 0.567, "ZBL": 0.588, "Kr–C": 0.556, "Molière": 0.605}, "formulas'_errors_in_%_of_r²SCAN's_distance": {"ZBL": 3.9, "Kr–C": -1.8, "Molière": 6.9}, "of_the_methods_but_Hartree–Fock": {"spread_in_%_of_r²SCAN's_distance": 0.2, "against_ZBL": "all stop the atoms closer together"}}]}, "momentum_transfer_cross_section": {"about": "The classical scattering integral of 1 − cos θ over the impact area, at that energy in the centre-of-mass frame, by our own quadrature. A calculated curve counts only where it's positive, so the pair's attraction is left out. The nuclear stopping is the energy that the moving atom loses to one at rest, integrated over the impact area, and so is that area times half its loss in a head-on collision. It's for the elements' mean masses, and leaves out electronic stopping.", "values": [{"energy_eV": 100, "area_Å²": {"r²SCAN": 5.32, "LDA": 5.25, "PBE0": 5.33, "ωB97M-V": 5.35, "MP2": 5.34, "CCSD(T)": 5.39, "ZBL": 6.32, "Kr–C": 5.14, "Molière": 5.49}, "formulas'_errors_in_%_of_r²SCAN's_area": {"ZBL": 18.8, "Kr–C": -3.4, "Molière": 3.2}, "nuclear_stopping": {"La on Os": {"energy_in_the_laboratory_eV": 173, "eV_Å²": {"r²SCAN": 449.0, "ZBL": 534.0}}, "Os on La": {"energy_in_the_laboratory_eV": 237, "eV_Å²": {"r²SCAN": 615.0, "ZBL": 731.0}}}}, {"energy_eV": 300, "area_Å²": {"r²SCAN": 3.69, "LDA": 3.66, "PBE0": 3.69, "ωB97M-V": 3.7, "MP2": 3.7, "CCSD(T)": 3.72, "ZBL": 4.05, "Kr–C": 3.46, "Molière": 3.82}, "formulas'_errors_in_%_of_r²SCAN's_area": {"ZBL": 9.7, "Kr–C": -6.4, "Molière": 3.4}, "nuclear_stopping": {"La on Os": {"energy_in_the_laboratory_eV": 519, "eV_Å²": {"r²SCAN": 935.0, "ZBL": 1030.0}}, "Os on La": {"energy_in_the_laboratory_eV": 711, "eV_Å²": {"r²SCAN": 1280.0, "ZBL": 1400.0}}}}, {"energy_eV": 1000, "area_Å²": {"r²SCAN": 2.21, "LDA": 2.2, "PBE0": 2.21, "ωB97M-V": 2.21, "ZBL": 2.35, "Kr–C": 2.07, "Molière": 2.38}, "formulas'_errors_in_%_of_r²SCAN's_area": {"ZBL": 6.5, "Kr–C": -6.5, "Molière": 7.6}, "nuclear_stopping": {"La on Os": {"energy_in_the_laboratory_eV": 1730, "eV_Å²": {"r²SCAN": 1870.0, "ZBL": 1990.0}}, "Os on La": {"energy_in_the_laboratory_eV": 2369, "eV_Å²": {"r²SCAN": 2560.0, "ZBL": 2720.0}}}}, {"energy_eV": 3000, "area_Å²": {"r²SCAN": 1.25, "LDA": 1.25, "PBE0": 1.25, "ωB97M-V": 1.25, "ZBL": 1.34, "Kr–C": 1.19, "Molière": 1.41}, "formulas'_errors_in_%_of_r²SCAN's_area": {"ZBL": 7.0, "Kr–C": -4.8, "Molière": 12.6}, "nuclear_stopping": {"La on Os": {"energy_in_the_laboratory_eV": 5191, "eV_Å²": {"r²SCAN": 3170.0, "ZBL": 3400.0}}, "Os on La": {"energy_in_the_laboratory_eV": 7108, "eV_Å²": {"r²SCAN": 4350.0, "ZBL": 4650.0}}}}]}, "electronic_states": {"about": "In r²SCAN. The screening is the energy as a share of the bare nuclei's repulsion. The spin is the excess of electrons with one spin over those with the other, or 2S. Where S² is well over S(S + 1), the determinant mixes several spin states, and its spin needn't be the true ground state's. Other methods' spins are given where their lowest configuration's differs. A dipole is positive if the second atom's end is. The next configuration's energy is over the lowest's, and is given only where one that was run lies within 1 eV. It has to differ in its numbers of σ, π, δ or φ electrons, or of doubly filled orbitals.", "values": [{"distance_Å": 0.4, "screening": 0.0574, "electrons": "46 σ, 55 π, 24 δ, 8 φ", "spin": 1, "S²": 0.76, "highest_filled_level_eV": -3.99, "dipole_D": -4.46, "next_configuration_eV": 0.46, "starts_tried": 15}, {"distance_Å": 0.45, "screening": 0.0449, "electrons": "46 σ, 54 π, 25 δ, 8 φ", "spin": 3, "S²": 3.76, "highest_filled_level_eV": -3.97, "dipole_D": -4.12, "next_configuration_eV": 0.7, "starts_tried": 20}, {"distance_Å": 0.5, "screening": 0.0359, "electrons": "46 σ, 53 π, 26 δ, 8 φ", "spin": 3, "S²": 3.76, "highest_filled_level_eV": -3.28, "dipole_D": -2.22, "next_configuration_eV": 0.7, "starts_tried": 20}, {"distance_Å": 0.6, "screening": 0.0237, "electrons": "46 σ, 53 π, 26 δ, 8 φ", "spin": 3, "S²": 3.76, "highest_filled_level_eV": -3.43, "dipole_D": -3.02, "next_configuration_eV": 0.69, "starts_tried": 24}, {"distance_Å": 0.7, "screening": 0.0158, "electrons": "46 σ, 56 π, 25 δ, 6 φ", "spin": 3, "S²": 3.77, "highest_filled_level_eV": -3.91, "dipole_D": -4.59, "next_configuration_eV": 0.36, "starts_tried": 30}, {"distance_Å": 0.8, "screening": 0.0107, "electrons": "47 σ, 56 π, 26 δ, 4 φ", "spin": 3, "S²": 3.76, "highest_filled_level_eV": -2.18, "dipole_D": 0.09, "spin_in_other_methods": {"MP2": 1}, "next_configuration_eV": 0.12, "starts_tried": 20}, {"distance_Å": 0.9, "screening": 0.00737, "electrons": "49 σ, 56 π, 24 δ, 4 φ", "spin": 1, "S²": 0.78, "highest_filled_level_eV": -2.77, "dipole_D": 1.51, "next_configuration_eV": 0.24, "starts_tried": 18}, {"distance_Å": 1.0, "screening": 0.00502, "electrons": "49 σ, 56 π, 24 δ, 4 φ", "spin": 1, "S²": 0.76, "highest_filled_level_eV": -2.93, "dipole_D": -0.51, "starts_tried": 12}, {"distance_Å": 1.1, "screening": 0.00338, "electrons": "49 σ, 56 π, 24 δ, 4 φ", "spin": 1, "S²": 0.76, "highest_filled_level_eV": -2.84, "dipole_D": -2.38, "starts_tried": 8}, {"distance_Å": 1.2, "screening": 0.00223, "electrons": "49 σ, 56 π, 24 δ, 4 φ", "spin": 1, "S²": 0.76, "highest_filled_level_eV": -2.74, "dipole_D": -3.79, "starts_tried": 38}, {"distance_Å": 1.3, "screening": 0.00144, "electrons": "49 σ, 56 π, 24 δ, 4 φ", "spin": 1, "S²": 0.75, "highest_filled_level_eV": -2.71, "dipole_D": -4.63, "starts_tried": 38}, {"distance_Å": 1.4, "screening": 0.000893, "electrons": "49 σ, 56 π, 24 δ, 4 φ", "spin": 1, "S²": 0.75, "highest_filled_level_eV": -2.75, "dipole_D": -5.12, "starts_tried": 37}, {"distance_Å": 1.5, "screening": 0.000511, "electrons": "49 σ, 56 π, 24 δ, 4 φ", "spin": 1, "S²": 0.75, "highest_filled_level_eV": -2.85, "dipole_D": -5.4, "starts_tried": 38}, {"distance_Å": 1.6, "screening": 0.000247, "electrons": "49 σ, 56 π, 24 δ, 4 φ", "spin": 1, "S²": 0.76, "highest_filled_level_eV": -3.0, "dipole_D": -5.57, "starts_tried": 45}, {"distance_Å": 1.8, "screening": -4.78e-05, "electrons": "49 σ, 56 π, 24 δ, 4 φ", "spin": 1, "S²": 0.76, "highest_filled_level_eV": -3.42, "dipole_D": -5.78, "starts_tried": 45}, {"distance_Å": 2.0, "screening": -0.000158, "electrons": "49 σ, 56 π, 24 δ, 4 φ", "spin": 1, "S²": 0.76, "highest_filled_level_eV": -3.33, "dipole_D": -6.09, "next_configuration_eV": 0.3, "starts_tried": 46}]}, "convergence_with_the_basis": [{"distance_Å": 0.6, "r²SCAN_eV": {"double_zeta": 2509.9, "triple_zeta": 2461.3, "quadruple_zeta": 2445.4}, "triple_over_quadruple_in_%": 0.7}, {"distance_Å": 1.0, "r²SCAN_eV": {"double_zeta": 321.0, "triple_zeta": 313.4, "quadruple_zeta": 310.3}, "triple_over_quadruple_in_%": 1.0}, {"distance_Å": 1.5, "r²SCAN_eV": {"double_zeta": 22.05, "triple_zeta": 21.25, "quadruple_zeta": 20.8}, "triple_over_quadruple_in_%": 2.2}, {"distance_Å": 1.6, "r²SCAN_eV": {"double_zeta": 10.18, "triple_zeta": 9.639, "quadruple_zeta": 9.335}, "triple_over_quadruple_in_%": 3.3}], "against_VASP": {"about": "How close VASP's PAW files can come. These are other runs than those above: r²SCAN without spin and with Fermi smearing of 0.3 eV, for the pair and its atoms, so that both codes treat spin and occupations alike. The values are free energies. VASP had its PBE-made files, a cubic box of 11 Å and the stated cutoff. Its error is against PySCF with all electrons, and includes those of its frozen cores, its overlapping spheres, its cutoff and its box, and that of PySCF's basis. The box's reached 3.5% in tests with Cs, at 3 eV. VASP's error is given as a percentage only where the all-electron repulsion is over 3 eV. A null is a run that didn't converge or finish, as VASP's may not where its spheres overlap far.", "values": [{"distance_Å": 1.1, "all_electrons_eV": 189.9, "VASP_eV": {"La_s and Os at 400 eV": 133.9, "La and Os_pv at 400 eV": 148.8, "La_GW and Os_sv_GW at 900 eV": 189.2}, "error_in_%": {"La_s and Os at 400 eV": -29.5, "La and Os_pv at 400 eV": -21.6, "La_GW and Os_sv_GW at 900 eV": -0.3}}, {"distance_Å": 1.2, "all_electrons_eV": 114.5, "VASP_eV": {"La_s and Os at 400 eV": 95.13, "La and Os_pv at 400 eV": 103.4, "La_GW and Os_sv_GW at 900 eV": 118.2}, "error_in_%": {"La_s and Os at 400 eV": -16.9, "La and Os_pv at 400 eV": -9.7, "La_GW and Os_sv_GW at 900 eV": 3.3}}, {"distance_Å": 1.3, "all_electrons_eV": 67.6, "VASP_eV": {"La_s and Os at 400 eV": 65.94, "La and Os_pv at 400 eV": 69.43, "La_GW and Os_sv_GW at 900 eV": 70.92}, "error_in_%": {"La_s and Os at 400 eV": -2.4, "La and Os_pv at 400 eV": 2.7, "La_GW and Os_sv_GW at 900 eV": 4.9}}, {"distance_Å": 1.4, "all_electrons_eV": 38.22, "VASP_eV": {"La_s and Os at 400 eV": 43.66, "La and Os_pv at 400 eV": 43.67, "La_GW and Os_sv_GW at 900 eV": 40.15}, "error_in_%": {"La_s and Os at 400 eV": 14.2, "La and Os_pv at 400 eV": 14.3, "La_GW and Os_sv_GW at 900 eV": 5.0}}, {"distance_Å": 1.5, "all_electrons_eV": 19.72, "VASP_eV": {"La_s and Os at 400 eV": 26.89, "La and Os_pv at 400 eV": 24.65, "La_GW and Os_sv_GW at 900 eV": 20.52}, "error_in_%": {"La_s and Os at 400 eV": 36.4, "La and Os_pv at 400 eV": 25.0, "La_GW and Os_sv_GW at 900 eV": 4.1}}, {"distance_Å": 1.6, "all_electrons_eV": 8.126, "VASP_eV": {"La_s and Os at 400 eV": 14.6, "La and Os_pv at 400 eV": 11.45, "La_GW and Os_sv_GW at 900 eV": 8.307}, "error_in_%": {"La_s and Os at 400 eV": 79.6, "La and Os_pv at 400 eV": 41.0, "La_GW and Os_sv_GW at 900 eV": 2.2}}, {"distance_Å": 1.8, "all_electrons_eV": -3.179, "VASP_eV": {"La_s and Os at 400 eV": 0.132, "La and Os_pv at 400 eV": -2.174, "La_GW and Os_sv_GW at 900 eV": -3.29}}, {"distance_Å": 2.0, "all_electrons_eV": -6.689, "VASP_eV": {"La_s and Os at 400 eV": -5.619, "La and Os_pv at 400 eV": -6.425, "La_GW and Os_sv_GW at 900 eV": -6.75}}, {"distance_Å": 2.2, "all_electrons_eV": -7.334, "VASP_eV": {"La_s and Os at 400 eV": -7.138, "La and Os_pv at 400 eV": -7.248, "La_GW and Os_sv_GW at 900 eV": -7.345}}, {"distance_Å": 2.4, "all_electrons_eV": -6.899, "VASP_eV": {"La_s and Os at 400 eV": -6.876, "La and Os_pv at 400 eV": -6.851, "La_GW and Os_sv_GW at 900 eV": -6.881}}]}, "notes_on_the_results": {"doubts": ["At 0.8 Å a coupled-cluster amplitude is over 0.25, so one determinant describes the pair poorly, and MP2 and CCSD(T) are less sure there.", "At 1.5, 1.6, 1.8, 2 Å MP2 is over 1.5 eV and over 10% from CCSD(T), so its second order isn't enough there."]}, "run_times": ["a free atom's levels in PySCF, in r²SCAN and then Hartree–Fock, to choose its frozen core, 2 runs (1 atoms): 20 to 38 s each on 16 vCPUs (AMD EPYC).", "all-electron runs of a free atom in PySCF: a search of its configurations in r²SCAN, and then LDA, PBE0, ωB97M-V, Hartree–Fock, MP2 and CCSD(T), 2 runs (1 atoms): 362 to 1,109 s each on 16 vCPUs (AMD EPYC, Intel Xeon).", "all-electron runs of the pair at each distance in PySCF: a search of its configurations in r²SCAN, and then LDA, PBE0, ωB97M-V, Hartree–Fock, MP2 and CCSD(T) (2 atoms): 17,695 s on 32 vCPUs (AMD EPYC).", "a search of the pair's configurations, in all-electron Hartree–Fock in PySCF (2 atoms): 5,282 s on 32 vCPUs (AMD EPYC).", "all-electron runs of a free atom in PySCF, from each high-spin filling of its s and d orbitals: r²SCAN, LDA, PBE0, ωB97M-V, Hartree–Fock, MP2 and CCSD(T), 2 runs (1 atoms): 570 to 756 s each on 16 vCPUs (AMD EPYC).", "all-electron r²SCAN single points without spin in PySCF, of the pair and its atoms (2 atoms): 682 s on 16 vCPUs (Intel Xeon)."]}